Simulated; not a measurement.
{"formula": "Sb2S3", "space_group": "Pnma", "property": "point defect", "of": {"defect": "S vacancy", "site": ["S", "4c", 0.2045, 0.25, 0.3091]}, "method": {"name": "r²SCAN+rVV10 supercell at one k-point, searched from several starting structures in PBEsol, corrected for its size, and set against HSE06's band edges, with the energies of the states that are stable or nearly so from a larger supercell of 120 atoms", "program": "VASP 6.6.1, with our DFT code for the band edges and the permittivity, and pydefect 0.10.1 for the correction", "known_error": "Seven anion vacancies' levels were 0.6 eV from measured ones on average; formation energies were 0.5 eV off for Schottky and Frenkel pairs, nearly all in halides, and a like calculation of neutral oxygen vacancies was 0.8 eV off; those tests had no larger supercell."}, "notes": ["An element's sites are numbered in the order in which the structure lists them.", "The remaining notes are on the crystal's structure and ground state.", "The gap in r²SCAN+rVV10 is typically 20 to 30% too narrow, by our tests."], "caution": "Some of these results are doubtful; see the notes after them.", "structure": {"cell": {"a": 11.479, "b": 3.842, "c": 11.215}, "sites": [["Sb", "4c", 0.0289, 0.25, 0.1732], ["Sb", "4c", 0.3526, 0.25, 0.965], ["S", "4c", 0.0496, 0.25, 0.6223], ["S", "4c", 0.2045, 0.25, 0.3091], ["S", "4c", 0.376, 0.25, 0.5608]], "relaxed_in": "r²SCAN+rVV10", "starting_structure": "a calculated one from the Materials Project"}, "values": {"host_band_gap_eV": 1.82, "stable_charges": [2, 0], "further_charges_may_be_stable": true, "transition_levels": [{"charges": "+2/0", "above_valence_band_eV": 1.16, "below_conduction_band_eV": 0.67}], "formation_energy_with_fermi_level_at_valence_band_top_eV": {"+2": -1.12, "0": 1.19}, "formation_energy_with_fermi_level_in_mid_gap_eV": 0.7, "growth_for_these_energies": {"favours_the_defect": "most", "chemical_potentials_from_elements_at_0_K_eV": {"S": -0.53}, "in_equilibrium_with": ["elemental Sb"]}, "opposite_growth": {"chemical_potentials_from_elements_at_0_K_eV": {"S": 0.0}, "in_equilibrium_with": ["elemental S"], "adds_to_formation_energy_eV": 0.53}}, "ground_state": {"method": "r²SCAN+rVV10", "program": "our DFT code", "energy_above_hull_meV_per_atom": 0, "magnetic_order": "none"}, "notes_on_the_results": {"notes": ["Charges from +2 to 0 were calculated, in a supercell of 60 atoms whose images lie 11.2 Å apart. There, at one mean-value k-point, away from Γ, VASP relaxed 28 defect structures with PBEsol, and then, with r²SCAN+rVV10, the best at each charge that the defect held. A relaxation stops, often at its first step in the second functional, once it is predicted to gain under 4 meV more in the first or 8 meV in the second, and that gain is counted. One that runs out of steps may have up to 50 meV left. The size correction (after Kumagai and Oba) uses a static permittivity of 11 to 123 by axis. Each of three sites of S had its own search through the charges. The numbers here are for the site S2, on which the defect costs least in r²SCAN+rVV10, to within 0.1 eV, in mid-gap.", "Aligned by the mean electrostatic potential, HSE06's valence-band top lies 0.21 eV below r²SCAN+rVV10's, and its conduction-band bottom 0.17 eV above r²SCAN+rVV10's, whose gap is 1.45 eV with the supercell's settings. These values leave out spin–orbit coupling, which narrows the ground state's gap by 0.05 eV. Unless it is said below, a deep level stays put while those edges move, so its depth changes by that edge's shift.", "With r²SCAN+rVV10, VASP also relaxed the states that are stable or nearly so in a larger supercell, of 120 atoms whose images lie 16.0 Å apart, and corrected them likewise. That changed their energies by −0.05 eV at +2, +0.02 eV at +1, −0.12 eV at +1 with the electron trapped and 0.00 eV at 0. The results include those changes, while the structures, the relaxation that follows a capture and any other state's energy are the first cell's. Counting from the valence-band top, the first cell alone gave (+2/0) at 1.13 eV.", "The level (+2/0) takes more than one electron at once (negative U), and there the charge +1 lies 0.32 eV higher with its electron self-trapped (and its self-interaction taken out).", "At a charge of +2, its 3 nearest Sb (at first 2.53 to 2.68 Å away) move by 0.2 to 0.6 Å outwards. At a charge of 0, its 3 nearest Sb (at first 2.53 to 2.68 Å away) move by up to 0.2 Å outwards and 0.5 Å inwards.", "The following capture's numbers are only for information, and aren't settled, since one of its two states is never stable. At a charge of +1 the defect can capture a hole from the valence-band top, which frees 1.47 eV. The atoms then move, by 3.9 amu^½ Å in mass-weighted distance, and give 0.49 eV to phonons, so the emission peaks at 0.99 eV. Of that relaxation, 0.14 eV is the correction for the cell's size, mostly for the ions' polarisation beyond it. The motion and its forces are only those within the cell. By the forces that set off that motion, the phonons' mean energy is 20 meV, and so the Huang–Rhys factor is 25. That makes the band 0.23 eV wide at half its height in the cold, and 0.38 eV at 300 K. The two states' parabolas cross 0.50 eV up, which is the classical barrier to capture without light. Any error in HSE06's gap passes into these energies. This capture is at the level (+2/+1), 1.47 eV above the valence-band top and 0.35 eV below the conduction-band bottom. That isn't among the levels above, since the state at a charge of +1 misses being stable by 0.32 eV where it comes nearest. In that state the electron traps itself. 32% of its orbital is on one Sb, with 29% in all on three S and 9% on another Sb, up to 6.1 Å away. The first Sb's 4 bonds to S, of 2.45 to 2.85 Å, change by between −0.03 and +0.27 Å. The Sb moves 0.28 Å relative to those neighbours.", "No run was made at a negative charge, since the search stops where PBEsol shows no level of the defect's own for more electrons, so such a state isn't ruled out.", "The levels on the other sites are only for information, and are from r²SCAN+rVV10's energies in the first supercell, counted from HSE06's valence-band top. On S3 it costs 0.04 eV more in mid-gap, and has (+2/−2) at 1.18 eV. On S1 it costs 0.42 eV more in mid-gap, and has (+2/0) at 0.87 eV. Another site is within 0.1 eV of the cheapest somewhere in the gap, and its donor and acceptor levels may differ from the reported site's by over 0.25 eV, so the real crystal may have both sites' levels.", "With the Fermi level at the conduction-band bottom, Sb on S's site and a distant vacancy of Sb together cost 2.6 eV less, so there this vacancy may turn into such a pair. A separate search, for the crystal's doping limits, found this defect lower in the first supercell, with a formation energy at the valence-band top of 2.64 eV at a charge of −1 and 3.68 eV at −2, though perhaps on another site. So a stable charge or a level may be missing or wrong here.", "With the Fermi level at the valence-band top, the formation energy is 0.35 eV at a charge of +1. By these runs that charge is never stable.", "With the Fermi level less than 0.56 eV above the valence-band top its energy is below zero, so it would form until it had pushed the Fermi level back.", "The remaining notes are on the crystal's structure and ground state.", "The crystal's relaxation began in space group Pmn2_1 with 20 atoms in the primitive cell, and ended within 0.03 Å of the higher symmetry of space group Pnma.", "Only estimates put some other structures of this formula higher, so one may still be lower. They rest partly on a stored DFT result in ABINIT's r²SCAN, shifted by a fit to the scale of our DFT code's r²SCAN+rVV10, and partly on a structure that a learned potential relaxed, and DFT didn't."]}, "run_times": {"this_property": ["Our DFT code, r²SCAN single point, 2 runs (20 atoms): 13 s (20 k-points) and 20 s (90 k-points) on 4 vCPUs (AMD EPYC).", "Our DFT code, r²SCAN single point with band energies (20 atoms, 20 k-points, bands at 59 k-points): 11 s on 16 vCPUs (AMD EPYC).", "Our DFT code, r²SCAN single point with band energies, 5 runs (20 atoms): from 13 s (20 k-points, bands at 4 k-points) to 18 s (48 k-points, bands at 4 k-points) on 4 vCPUs (AMD EPYC), summing to 80 s.", "Our DFT code, HSE06 single point with band energies (20 atoms, 32 k-points, bands at 2 k-points): 1.9 min on 32 vCPUs (AMD EPYC).", "Our DFT code, r²SCAN DFPT Γ-point phonons, permittivity and Born charges with their ground state (20 atoms, 32 k-points, 32-point k-mesh for the density and further k-points of its own for the field's response): 2.4 min on 16 vCPUs (AMD EPYC).", "Our DFT code, r²SCAN DFPT Γ-point phonons with their ground state (20 atoms, 126 k-points): 2.1 min on 16 vCPUs (AMD EPYC).", "pydefect, finite-size charge corrections, 35 runs: 2 to 5 s each on 4 vCPUs, summing to 94 s.", "Its runs, timed or not, include those on the perfect crystal, and any on an element, but not those behind its hull of competing phases."]}}